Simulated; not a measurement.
{"formula": "TiPd15Sn4", "space_group": "P4/mmm", "property": "electric field gradients and quadrupole couplings", "method": {"name": "r²SCAN", "program": "our DFT code", "known_error": "In our tests on 74 crystals, 83 quadrupole couplings of various elements lay typically 10% from the measured ones, and within 25% four times in five, though small ones can be far off."}, "notes": ["The gradients are for atoms at rest. Vzz is the tensor's principal value of largest size. A coupling is the size of eQVzz/h, for the isotope's tabulated quadrupole moment Q (Stone, IAEA, INDC(NDS)-0833, 2021). A site's number counts its element's sites in the structure's order.", "Spin–orbit coupling is left out, which can move the gradients at and beside Sn. In our tests it moved some heavy elements' by next to nothing, and Bi's in Bi₂Se₃ by over half."], "caution": "Some of these results are doubtful; see the notes after them.", "values": {"sites": {"Ti": {"Vzz_1e21_V_per_m2": 0.61, "asymmetry": 0.0, "Vzz_axis": "along c", "isotope": "49Ti", "quadrupole_coupling_size_MHz": 3.62, "highest_NQR_line_MHz": 0.776}, "Pd1": {"Vzz_1e21_V_per_m2": -7.9, "asymmetry": 0.0, "isotope": "105Pd", "quadrupole_coupling_size_MHz": 126, "highest_NQR_line_MHz": 37.8}, "Pd2": {"Vzz_1e21_V_per_m2": -8.17, "asymmetry": 0.07, "isotope": "105Pd", "quadrupole_coupling_size_MHz": 130, "highest_NQR_line_MHz": 39.1}, "Pd3": {"Vzz_1e21_V_per_m2": -8.4, "asymmetry": 0.0, "isotope": "105Pd", "quadrupole_coupling_size_MHz": 134, "highest_NQR_line_MHz": 40.2}, "Pd4": {"Vzz_1e21_V_per_m2": -8.13, "asymmetry": 0.0, "isotope": "105Pd", "quadrupole_coupling_size_MHz": 130, "highest_NQR_line_MHz": 38.9}, "Pd5": {"Vzz_1e21_V_per_m2": -8.76, "asymmetry": 0.23, "isotope": "105Pd", "quadrupole_coupling_size_MHz": 140, "highest_NQR_line_MHz": 41.5}, "Pd6": {"Vzz_1e21_V_per_m2": -8.73, "asymmetry": 0.03, "isotope": "105Pd", "quadrupole_coupling_size_MHz": 139, "highest_NQR_line_MHz": 41.8}, "Sn1": {"Vzz_1e21_V_per_m2": 0.64, "asymmetry": 0.0}, "Sn2": {"Vzz_1e21_V_per_m2": 0.11, "asymmetry": 0.0}}}, "structure": {"cell": {"a": 3.981, "c": 19.89}, "sites": [["Ti", "1a", 0, 0, 0], ["Pd", "1c", 0.5, 0.5, 0], ["Pd", "2e", 0, 0.5, 0.5], ["Pd", "2h", 0.5, 0.5, 0.1959], ["Pd", "2h", 0.5, 0.5, 0.3984], ["Pd", "4i", 0, 0.5, 0.094], ["Pd", "4i", 0, 0.5, 0.2974], ["Sn", "2g", 0, 0, 0.1977], ["Sn", "2g", 0, 0, 0.3994]], "relaxed_in": "r²SCAN", "starting_structure": "a calculated one from the Alexandria database"}, "ground_state": {"method": "r²SCAN", "program": "our DFT code", "energy_above_hull_meV_per_atom": 0, "magnetic_order": "none"}, "notes_on_the_results": {"notes": ["The gradient at Pd1, Pd2, Pd3, Pd4, Pd5 and Pd6 is what is left of large parts that cancel. In our repeats of gradients over 0.3 × 10²¹ V/m² that passed our other checks, our DFT code's and VASP's sizes differed by over a quarter at 3 of 36 sites of Pd and 12 of 55 of Pt.", "At Pd1, Pd2, Pd3, Pd4, Pd5, Pd6, Sn1 and Sn2, a coarser mesh of k-points may change the gradient by up to a quarter, or by 0.04 × 10²¹ V/m² where it is small."]}, "run_times": {"this_property": ["Our DFT code, r²SCAN single point with electric field gradients, 2 runs (20 atoms): 17 s (324 k-points) and 38 s (576 k-points) on 16 vCPUs (Intel Xeon)."]}}